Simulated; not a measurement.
{"formula": "La2CoGe", "space_group": "P2_1/m", "property": "electric field gradients and quadrupole couplings", "method": {"name": "r²SCAN", "program": "dft", "known_error": "In our tests on 74 crystals, 83 quadrupole couplings of various elements lay typically 10% from the measured ones, and within 25% four times in five, though small ones can be far off."}, "notes": ["The gradients are for atoms at rest. Vzz is the tensor's principal value of largest size. A coupling is the size of eQVzz/h, for the isotope's tabulated quadrupole moment Q (Stone, IAEA, INDC(NDS)-0833, 2021). A site's number counts its element's sites in the structure's order.", "The remaining notes are on the crystal's structure and ground state.", "r²SCAN puts the magnetic metals Cr, Fe and Co too low in energy beside many of their compounds, so one that has been made can seem unstable, most of all where that element is among its competing phases."], "caution": "Some of these results are doubtful; see the notes after them.", "structure": {"cell": {"a": 5.989, "b": 4.487, "c": 7.997, "beta": 104.93}, "sites": [["La", "2e", 0.2494, 0.25, 0.456], ["La", "2e", 0.2363, 0.25, 0.9122], ["Co", "2e", 0.4893, 0.25, 0.2591], ["Ge", "2e", 0.6862, 0.25, 0.797]], "relaxed_in": "r²SCAN", "starting_structure": "a calculated one from the Alexandria database"}, "values": {"sites": {"La1": {"Vzz_1e21_V_per_m2": 26.2, "asymmetry": 0.34, "isotope": "139La", "quadrupole_coupling_size_MHz": 131, "highest_NQR_line_MHz": 27.6}, "La2": {"Vzz_1e21_V_per_m2": 7.65, "asymmetry": 0.29, "isotope": "139La", "quadrupole_coupling_size_MHz": 38.1, "highest_NQR_line_MHz": 8.1}, "Co": {"Vzz_1e21_V_per_m2": 11.6, "asymmetry": 0.78, "Vzz_axis": "at 17° to its shortest bond (to La)", "isotope": "59Co", "quadrupole_coupling_size_MHz": 117, "highest_NQR_line_MHz": 23.5}, "Ge": {"Vzz_1e21_V_per_m2": 1.78, "asymmetry": 0.21, "isotope": "73Ge", "quadrupole_coupling_size_MHz": 8.43, "highest_NQR_line_MHz": 1.4}}}, "ground_state": {"method": "r²SCAN", "program": "dft", "energy_above_hull_meV_per_atom": 161, "magnetic_order": "none"}, "notes_on_the_results": {"notes": ["By Löwdin's projections, Co's d orbitals hold 7.98 electrons, and dxy + dx²−y² − (dxz + dyz)/2 − dz² is +0.02, with z along the axis of Vzz. These counts move charge from anions to cations, so they compare only between sites with like neighbours, and to about 0.03 electron. A positive imbalance makes Vzz more positive, but uneven p orbitals, which aren't counted, often outweigh it.", "At La1, La2 and Ge, a coarser mesh of k-points may change the gradient by up to a quarter, or by 0.04 × 10²¹ V/m² where it is small."]}, "run_times": {"this_property": ["r²SCAN single point with electric field gradients, 2 runs (8 atoms): 25 s (882 k-points) and 55 s (1,872 k-points) on 16 vCPUs (Intel Xeon).", "r²SCAN single point (8 atoms, 420 k-points): 28 s on 16 vCPUs (Intel Xeon).", "Together these used 29 vCPU-minutes."]}}